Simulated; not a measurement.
{"formula": "CdSnAsP", "space_group": "I2_12_12_1", "property": "Seebeck coefficient against doping and temperature", "of": {"carriers": "holes"}, "method": {"name": "Boltzmann equation at a constant relaxation time, on HSE06's bands with spin–orbit coupling, as our own script fitted them to its levels and r²SCAN's", "program": "The DFT code and BoltzTraP2 26.3.1", "known_error": "In our tests on 16 doped crystals with gaps under 1 eV in r²SCAN, it missed 66 measured coefficients by 20 μV/K in the median, and nine in ten by under 70."}, "notes": ["BoltzTraP2 interpolated the bands from 243 k-points that symmetry leaves distinct, and misses further points near the edges by about 1 meV.", "Each mass is that of one parabolic band with as many holes and the same conductivity or Seebeck coefficient. Those are of the holes alone, and count the undoped crystal's own among them.", "The values without an axis are for grains of all orientations side by side.", "While one sign of carrier conducts, the coefficient depends on how the relaxation time changes with energy, and not on its length. The second set of values has scattering in proportion to the density of states, which in doped crystals missed measurements by more, nearly always falling short, and sometimes had the wrong sign.", "Doping only moves the Fermi level in the static crystal's bands, which is crude at 10²¹ per cm³. Phonon drag and polarons are left out, and whether the crystal can be so doped or so heated isn't calculated."], "caution": "Some of these results are doubtful; see the notes after them.", "values": {"net_doping_per_cm3": [1e+18, 1e+19, 1e+20, 1e+21], "seebeck_coefficient_microvolt_per_K": {"300 K": [425, 247, 112, 43], "600 K": [566, 372, 199, 82], "900 K": [546, 447, 262, 115]}, "seebeck_coefficient_with_scattering_by_density_of_states_microvolt_per_K": {"300 K": [291, 130, 52, 18], "600 K": [435, 253, 108, 36], "900 K": [-337, 294, 161, 53]}, "seebeck_coefficient_by_axis_microvolt_per_K": {"a": {"300 K": [435, 252, 108, 43], "600 K": [565, 370, 195, 82], "900 K": [544, 444, 259, 114]}, "b": {"300 K": [442, 256, 114, 45], "600 K": [574, 379, 204, 85], "900 K": [552, 454, 268, 118]}, "c": {"300 K": [404, 234, 114, 41], "600 K": [561, 368, 197, 80], "900 K": [543, 443, 258, 112]}}, "conductivity_over_relaxation_time_1e18_per_ohm_m_s": {"300 K": [0.068, 0.64, 5.6, 48], "600 K": [0.057, 0.57, 5.4, 47], "900 K": [0.058, 0.53, 5.1, 46]}, "conductivity_over_relaxation_time_by_axis_1e18_per_ohm_m_s": {"a": {"300 K": [0.068, 0.66, 5.9, 48], "600 K": [0.059, 0.58, 5.5, 47], "900 K": [0.059, 0.53, 5.2, 46]}, "b": {"300 K": [0.056, 0.55, 5.1, 48], "600 K": [0.052, 0.52, 5.0, 47], "900 K": [0.054, 0.49, 4.9, 46]}, "c": {"300 K": [0.079, 0.7, 5.9, 49], "600 K": [0.061, 0.6, 5.6, 48], "900 K": [0.06, 0.55, 5.3, 46]}}, "undoped_seebeck_coefficient_microvolt_per_K": {"600 K": -464, "900 K": -293}, "undoped_seebeck_coefficient_with_scattering_by_density_of_states_microvolt_per_K": {"600 K": -617, "900 K": -398}, "undoped_seebeck_coefficient_by_axis_microvolt_per_K": {"a": {"600 K": -460, "900 K": -293}, "b": {"600 K": -472, "900 K": -295}, "c": {"600 K": -459, "900 K": -292}}, "undoped_conductivity_over_relaxation_time_1e18_per_ohm_m_s": {"600 K": 0.002, "900 K": 0.043}, "undoped_conductivity_over_relaxation_time_by_axis_1e18_per_ohm_m_s": {"a": {"600 K": 0.002, "900 K": 0.044}, "b": {"600 K": 0.0019, "900 K": 0.041}, "c": {"600 K": 0.0021, "900 K": 0.045}}, "undoped_carriers_of_each_sign_per_cm3": {"600 K": 4600000000000000.0, "900 K": 1.2e+17}, "fermi_level_below_the_valence_band_top_eV": {"300 K": [-0.05, 0.02, 0.12, 0.35], "600 K": [-0.18, -0.06, 0.08, 0.34], "900 K": [-0.34, -0.16, 0.03, 0.32]}, "conductivity_mass_in_electron_masses": {"300 K": [0.42, 0.44, 0.5, 0.59], "600 K": [0.49, 0.5, 0.52, 0.6], "900 K": [0.54, 0.54, 0.55, 0.62]}, "seebeck_mass_in_electron_masses": {"300 K": [0.59, 0.66, 0.89, 1.4], "600 K": [0.88, 0.9, 1.0, 1.4], "900 K": [1.1, 1.1, 1.2, 1.4]}, "highest_power_factor_over_relaxation_time_1e10_W_per_m_K2_s": {"300 K": 9.1, "600 K": 32, "900 K": 60}, "doping_at_that_power_factor_per_cm3": {"300 K": 8e+20, "600 K": 9e+20, "900 K": 1e+21}, "seebeck_coefficient_at_that_power_factor_microvolt_per_K": {"300 K": 47, "600 K": 85, "900 K": 117}, "with_a_coefficient_of_at_least_100_microvolt_per_K": {"highest_power_factor_over_relaxation_time_1e10_W_per_m_K2_s": {"300 K": 7.3, "600 K": 31}, "doping_at_that_power_factor_per_cm3": {"300 K": 1e+20, "600 K": 6e+20}, "seebeck_coefficient_at_that_power_factor_microvolt_per_K": {"300 K": 100, "600 K": 101}}, "gap_of_these_bands_eV": 0.75}, "structure": {"cell": {"a": 5.967, "b": 6.04, "c": 11.78}, "sites": [["Cd", "4c", 0, 0.25, 0.1157], ["Sn", "4c", 0, 0.25, 0.6237], ["As", "4a", 0.2479, 0, 0.25], ["P", "4b", 0.25, 0.5122, 0]], "relaxed_in": "r²SCAN+rVV10", "starting_structure": "a calculated one, made by putting other elements into a structure from the Materials Project or the Crystallography Open Database and relaxing it with the learned potential PET-OMat"}, "ground_state": {"method": "r²SCAN+rVV10", "program": "dft", "energy_above_hull_meV_per_atom": 4, "magnetic_order": "none"}, "notes_on_the_results": {"notes": ["The bands are r²SCAN's, corrected by a fit to HSE06's own levels at 43 k-points. Near the edges the fit misses a point that is left out of it by about 2 meV, on average.", "The bands have a gap of 0.75 eV, against a gap of 0.38 eV in r²SCAN with spin–orbit coupling. HSE06 was made self-consistent on a thin k-mesh, which can widen a narrow gap by about 0.05 eV.", "Within 0.3 eV of their top, the valence bands have maxima at Γ (one valley), at Γ (one valley, 0.06 eV lower) and at Γ (one valley, 0.28 eV lower).", "The undoped crystal's own electrons and holes change the coefficient by 10 μV/K or more up to 10¹⁸ per cm³ at 900 K, and the second set's often at heavier doping and lower temperature too. Those values hang on the gap, and on giving electrons and holes the same relaxation time.", "The undoped values hang on the gap, and the coefficient above all on the assumption that electrons and holes have the same relaxation time. At 600 K they hold only for a perfect crystal, since a real one's defects can outnumber so few carriers. At 300 K the gap is too wide for the sums to give them.", "The highest power factor is sought among the dopings of 10¹⁷ to 10²¹ per cm³ that give the coefficient the carriers' own sign, and leave the Fermi level within 0.5 eV of the gap. At 300 and 600 K its coefficient is under 100 μV/K in size, so the carriers' own conduction of heat would leave a poor thermoelectric.", "The remaining notes are on the crystal's structure and ground state.", "In r²SCAN+rVV10, a gap as narrow as this crystal's is often half the real one, or less."]}, "run_times": {"this_property": ["r²SCAN single point, 2 runs (8 atoms): 11 s (48 k-points) and 15 s (200 k-points) on 4 vCPUs (AMD EPYC).", "r²SCAN single point with band energies (8 atoms, 135 k-points, bands at 115 k-points): 12 s on 16 vCPUs (AMD EPYC).", "r²SCAN single point with band energies (8 atoms, 135 k-points, bands at 4 k-points): 16 s on 4 vCPUs (AMD EPYC).", "r²SCAN+SOC single point with band energies, 6 runs (8 atoms, 96 k-points): from 13 s (bands at 6 k-points) to 48 s (bands at 109 k-points) on 16 vCPUs (AMD EPYC), summing to 2.6 min.", "Gaussian-process model of a hybrid's correction to the bands, 3 runs: 1 to 2 s each on 4 vCPUs (AMD EPYC), summing to 5 s.", "HSE06+SOC single point with band energies, 2 runs (8 atoms, 16 k-points, light settings): 3.8 min (bands at 16 k-points) and 3.9 min (bands at 21 k-points) on 16 vCPUs (AMD EPYC).", "BoltzTraP2, band interpolation and Boltzmann transport (8 atoms, 10 bands, 243 irreducible k-points): 13 s on 4 vCPUs (AMD EPYC).", "BoltzTraP2, band interpolation and search for valleys (8 atoms, 10 bands, 243 irreducible k-points): 11 s on 4 vCPUs (AMD EPYC).", "Together these used 2.9 vCPU-hours."]}}